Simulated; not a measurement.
{"formula": "MgHgS2", "space_group": "P3m1", "property": "band gap under pressure", "method": {"name": "r²SCAN, from cells of slightly less and more volume with the shape and atoms relaxed, at 0 K", "program": "dft", "known_error": "In our tests of r²SCAN on nine mostly stiff crystals without moments, the gap's dE/d ln V was on average 1.0 eV from the measured one and its dE/dP 7 meV per GPa, though a soft crystal's error per GPa can be many times that."}, "notes": ["The slopes leave out spin–orbit coupling, which can change them."], "caution": "The crystal's structure or ground state is in some doubt; see the notes after the results.", "structure": {"cell": {"a": 4.108, "c": 6.66}, "sites": [["Mg", "1a", 0, 0, 0], ["Hg", "1b", "1/3", "2/3", 0.4892], ["S", "1a", 0, 0, 0.6309], ["S", "1b", "1/3", "2/3", 0.105]], "relaxed_in": "r²SCAN", "starting_structure": "a calculated one from the Open Quantum Materials Database"}, "values": {"gap_slope_with_pressure_meV_per_GPa": 40.8, "gap_slope_with_log_volume_eV": -2.39, "least_direct_gap_slope_with_log_volume_eV": -2.39, "hydrostatic_bulk_modulus_GPa": 58.7}, "ground_state": {"method": "r²SCAN", "program": "dft", "energy_above_hull_meV_per_atom": 40, "band_gap_eV": 1.16, "band_gap_with_spin_orbit_eV": 1.13, "magnetic_order": "none"}, "notes_on_the_results": {"notes": ["With 2% less and more volume (steps of 0.02 in ln V), and the shape and atoms relaxed, the pressure changes by +1.22 and −1.12 GPa, which is a bulk modulus of 58.7 GPa. Each 1% of volume changes a by 0.34% and c by 0.31%.", "The r²SCAN gap changes by +48 meV when squeezed and by −48 meV when stretched, so dE/d ln V is −2.39 eV and dE/dP is 40.8 meV per GPa.", "The gap stays direct, so the least direct gap has nearly the same slope.", "The remaining notes are on the crystal's structure and ground state.", "Another structure of this formula, one from Alexandria in space group Pna2_1, lies 5 meV per atom below the crystal.", "Without spin–orbit coupling, a narrow gap in r²SCAN of a compound of Sb, Te, Hg or Tl can be too wide as well as too narrow."]}, "run_times": {"this_property": ["r²SCAN relaxation in a fixed cell, 5 runs (4 atoms, 450 k-points): from 11 s (2 steps) to 23 s (4 steps) on 4 vCPUs (AMD EPYC), summing to 84 s.", "r²SCAN single point with band energies, 3 runs (4 atoms, 144 k-points, bands at 46 k-points): 8 s each on 4 vCPUs (Intel Xeon), summing to 24 s.", "Together these used 7.2 vCPU-minutes."]}}